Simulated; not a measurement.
{"formula": "Sr2CoSbO6", "space_group": "P2_1/c", "property": "band gap and magnetic moments under pressure", "method": {"name": "r²SCAN+U (U = 2.3 eV on Co), from cells of slightly less and more volume with the shape and atoms relaxed, at 0 K", "program": "dft", "known_error": "In our tests of r²SCAN on nine mostly stiff crystals without moments, the gap's dE/d ln V was on average 1.0 eV from the measured one and its dE/dP 7 meV per GPa, though a soft crystal's error per GPa can be many times that, and those tests say nothing of a magnet's slopes."}, "notes": ["The slopes leave out spin–orbit coupling, which can change them.", "The remaining notes are on the crystal's structure and ground state.", "In our tests on oxides, the gap in r²SCAN with a U missed measured ones by 0.5 eV on average, and was about as often too wide as too narrow.", "r²SCAN+U can choose the wrong magnetic order, or give one to a crystal that really has none."], "caution": "Some of these results are doubtful; see the notes after them.", "structure": {"cell": {"a": 5.679, "b": 5.649, "c": 9.551, "beta": 126.07}, "sites": [["Sr", "4e", 0.2517, 0.0101, 0.7502], ["Co", "2a", 0, 0, 0], ["Sb", "2d", 0.5, 0, 0.5], ["O", "4e", 0.1949, 0.0033, 0.2434], ["O", "4e", 0.2681, 0.7303, 0.0261], ["O", "4e", 0.2971, 0.2404, 0.026]], "relaxed_in": "r²SCAN+U (U = 2.3 eV on Co)", "starting_structure": "a calculated one from the Alexandria database"}, "values": {"gap_slope_with_pressure_meV_per_GPa": null, "gap_slope_with_log_volume_eV": null, "least_direct_gap_slope_with_log_volume_eV": null, "log_moment_slope_with_log_volume": 0.02, "hydrostatic_bulk_modulus_GPa": 152}, "ground_state": {"method": "r²SCAN+U", "program": "dft", "energy_above_hull_meV_per_atom": 5, "band_gap_eV": 1.6, "band_gap_with_spin_orbit_eV": 1.58, "magnetic_order": "antiferromagnetic", "kind_of_order_is_decided_in_this_method": false}, "notes_on_the_results": {"notes": ["With 2% less and more volume (steps of 0.02 in ln V), and the shape and atoms relaxed, in the same magnetic order, the pressure changes by +3.21 and −2.87 GPa, which is a bulk modulus of 152 GPa. Each 1% of volume changes a by 0.33%, b by 0.41% and c by 0.26%, and the angles too.", "The r²SCAN+U gap changes by −26 meV when squeezed and by −9 meV when stretched. Those make no single slope. The squeezed side alone gives a dE/d ln V of 1.28 eV and the stretched side −0.47, and neither counts as a result.", "The least direct gap changes by −31 meV when squeezed and by +17 meV when stretched. Those make no single slope. The squeezed side alone gives a dE/d ln V of 1.53 eV and the stretched side 0.87, and neither counts as a result.", "The integral of the spin density's size, which is 0.38 μB per atom, changes by −0.04% when squeezed and by +0.06% when stretched, so d ln m/d ln V is 0.02.", "Its elastic constants didn't settle whether the structure is mechanically stable, and these results are for it with its symmetry kept."]}, "run_times": {"this_property": ["r²SCAN+U relaxation in a fixed cell, 7 runs (20 atoms, 150 k-points, spin-polarised): from 38 s (1 step) to 89 s (5 steps) on 16 vCPUs (AMD EPYC), summing to 7.8 min.", "r²SCAN+U single point with band energies, 3 runs (20 atoms, 150 k-points, bands at 83 k-points, spin-polarised): 40 s each on 16 vCPUs (AMD EPYC), summing to 2.0 min.", "Together these used 2.6 vCPU-hours."]}}